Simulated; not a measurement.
{"formula": "RbMgInAs2", "space_group": "C2/m", "property": "Bader charges", "method": {"name": "r²SCAN+rVV10, with Bader's analysis of the density", "program": "our DFT code", "known_error": "In our tests on over 100 crystals, our DFT code's and VASP's mean charges of an element differed by 0.01 e in the median, and by about 0.3 e at most, in perchlorates, where our DFT code's match a calculation with all the electrons."}, "notes": ["Sites are numbered by element in the order of the structure's list, and are given only where an element's atoms differ by 0.05 e or more.", "A Bader charge is not an oxidation state: in a salt it's usually smaller, and in an alloy it also counts how the atoms share the space.", "Our own script averages the atoms' charges, and gives any maximum of the density on a bond between two like atoms of a non-metal or metalloid to those atoms."], "caution": "The crystal's structure or ground state is in some doubt; see the notes after the results.", "values": {"mean_charges_e": {"Rb": 0.79, "Mg": 1.6, "In": 0.68, "As": -1.54}, "charges_of_unlike_sites_e": {"As1": -1.32, "As2": -1.75}, "mean_basin_volumes_Å3": {"Rb": 31.2, "Mg": 6.7, "In": 24.8, "As": 43.0}}, "structure": {"cell": {"a": 13.965, "b": 4.396, "c": 10.025, "beta": 98.25}, "sites": [["Rb", "4i", 0.1508, 0, 0.1585], ["Mg", "4i", 0.1815, 0, 0.5687], ["In", "4i", 0.4478, 0, 0.3155], ["As", "4i", 0.1249, 0, 0.8111], ["As", "4i", 0.3709, 0, 0.5645]], "relaxed_in": "r²SCAN+rVV10", "starting_structure": "a calculated one from the Alexandria database"}, "ground_state": {"method": "r²SCAN+rVV10", "program": "our DFT code", "energy_above_hull_meV_per_atom": 12, "magnetic_order": "none"}, "notes_on_the_results": {"notes": ["The basins leave out 2% of the cell, where the density is under 0.001 electrons per bohr³.", "The remaining notes are on the crystal's structure and ground state.", "At its size, the gap in r²SCAN+rVV10 is typically 20 to 40% too narrow, by our tests, and can be under half the real one."]}, "run_times": {"this_property": ["Our DFT code, r²SCAN+rVV10 single point with Bader charges (10 atoms, 144 k-points): 13 s on 16 vCPUs (Intel Xeon)."]}}